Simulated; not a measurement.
{"formula": "SnBrCl", "space_group": "Pnma", "property": "spin–orbit splittings at the band edges", "method": {"name": "r²SCAN with spin–orbit coupling", "program": "dft", "known_error": "In our tests on 11 semiconductors with no atom heavier than tellurium, r²SCAN's split-off energies were typically 5% under the measured ones (in Carrier and Wei, arXiv:cond-mat/0403409), while its gaps are usually too narrow, and its spin splittings have had only one test against measurement (Sakano et al., arXiv:1205.3005)."}, "notes": ["The bands, and so the gap, were made self-consistent with spin–orbit coupling, with no atom moved.", "The crystal has an inversion, which with time reversal keeps every level twofold, so no band's spins are split.", "Coordinates of k are in the reciprocal axes of the conventional cell.", "The remaining notes are on the crystal's structure and ground state.", "The gap of a halide in r²SCAN+rVV10 is typically 25 to 35% too narrow, by our tests."], "values": {"r²SCAN_gap_without_the_coupling_eV": 2.96, "r²SCAN_gap_with_the_coupling_eV": 2.9, "valence_top_at": "zone-boundary point k = (0, 0.5, 0.5)", "conduction_bottom_at": "near k = (0, 0, 0.33)", "valence_spin_splitting_meV": 0, "valence_spin_splitting_coefficient_α_eV_Å": 0, "conduction_spin_splitting_meV": 0, "conduction_spin_splitting_coefficient_α_eV_Å": 0}, "structure": {"cell": {"a": 8.3, "b": 4.18, "c": 9.817}, "sites": [["Sn", "4c", 0.1406, 0.25, 0.162], ["Br", "4c", -0.0038, 0.25, 0.6736], ["Cl", "4c", 0.3489, 0.25, 0.445]], "relaxed_in": "r²SCAN+rVV10", "starting_structure": "a calculated one from the Materials Cloud three-dimensional crystals database, as copied in the data set Massive Atomic Diversity"}, "ground_state": {"method": "r²SCAN+rVV10", "program": "dft", "energy_above_hull_meV_per_atom": 0, "magnetic_order": "none"}, "notes_on_the_results": {"notes": ["Without the coupling, neither edge is a threefold level that lies clear of the other bands, so no split-off energy is given."]}, "run_times": {"this_property": ["r²SCAN single point, 2 runs (12 atoms): 8 s (36 k-points) and 13 s (120 k-points) on 4 vCPUs (AMD EPYC).", "r²SCAN single point with band energies (12 atoms, 36 k-points, bands at 68 k-points): 9 s on 16 vCPUs (AMD EPYC).", "r²SCAN single point with band energies, 2 runs (12 atoms, 36 k-points): 9 s (bands at 7 k-points) and 12 s (bands at 28 k-points) on 4 vCPUs (AMD EPYC).", "r²SCAN+SOC single point with band energies (12 atoms, 36 k-points, with a search for the band edges over many further k-points): 15 s on 16 vCPUs (AMD EPYC).", "Together these used 9.2 vCPU-minutes."]}}